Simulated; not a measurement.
{"formula": "MnSc2NpO8", "space_group": "Cmmm", "property": "electric field gradients and quadrupole couplings", "method": {"name": "r²SCAN+U (U = 1.7 eV on Mn and 1 eV on Np)", "program": "dft", "known_error": "In our tests on 74 crystals, none a known magnet or with a U, 83 quadrupole couplings lay typically 10% from the measured ones, but small ones can be far off, and in four salts with nearly degenerate d orbitals Fe's Mössbauer splittings were mostly 1.6 to 3 times too large."}, "notes": ["The gradients are for atoms at rest. Vzz is the tensor's principal value of largest size. A coupling is the size of eQVzz/h, for the isotope's tabulated quadrupole moment Q (Stone, IAEA, INDC(NDS)-0833, 2021). A site's number counts its element's sites in the structure's order.", "Spin–orbit coupling is left out, which can move the gradients at and beside Np. In our tests it moved some heavy elements' by next to nothing, and Bi's in Bi₂Se₃ by over half.", "The gradients are those of the magnetic state, whose order, uneven filling of the orbitals or slight distortion can give a site a gradient or an asymmetry that the structure's symmetry forbids. Where it makes a site's atoms differ, the largest is given. An NQR line leaves out the hyperfine field of that order, which would split it.", "The remaining notes are on the crystal's structure and ground state.", "The ground state's moments on neptunium are the spins alone, without the orbital moments that spin–orbit coupling brings. The real moments on neptunium, and their order, may be quite different, or they may vanish.", "In our tests on oxides, the gap in r²SCAN with a U missed measured ones by 0.5 eV on average, and was about as often too wide as too narrow.", "r²SCAN+U can choose the wrong magnetic order, or give one to a crystal that really has none."], "caution": "Some of these results are doubtful; see the notes after them.", "values": {"sites": {"Mn": {"Vzz_1e21_V_per_m2": -4.29, "asymmetry": 0.24, "isotope": "55Mn", "quadrupole_coupling_size_MHz": 34.3, "highest_NQR_line_MHz": 10.2}, "Sc": {"Vzz_1e21_V_per_m2": 2.55, "asymmetry": 0.71, "Vzz_axis": "along b (towards a neighbouring O)", "isotope": "45Sc", "quadrupole_coupling_size_MHz": 13.6, "highest_NQR_line_MHz": 2.75}, "Np": {"Vzz_1e21_V_per_m2": null}, "O1": {"Vzz_1e21_V_per_m2": 7.63, "asymmetry": 0.08, "isotope": "17O", "quadrupole_coupling_size_MHz": 4.72, "highest_NQR_line_MHz": 1.42}, "O2": {"Vzz_1e21_V_per_m2": 3.29, "asymmetry": 0.3, "isotope": "17O", "quadrupole_coupling_size_MHz": 2.04, "highest_NQR_line_MHz": 0.601}, "O3": {"Vzz_1e21_V_per_m2": -6.92, "asymmetry": 0.84, "isotope": "17O", "quadrupole_coupling_size_MHz": 4.28, "highest_NQR_line_MHz": 1.16}}}, "structure": {"cell": {"a": 6.588, "b": 6.821, "c": 6.316}, "sites": [["Mn", "2a", 0, 0, 0], ["Sc", "4l", 0, 0.5, 0.2321], ["Np", "2d", 0, 0, 0.5], ["O", "4g", 0.2873, 0, 0], ["O", "4h", 0.3037, 0, 0.5], ["O", "8n", 0, 0.1853, 0.2342]], "relaxed_in": "r²SCAN+U (U = 1.7 eV on Mn and 1 eV on Np)", "starting_structure": "a calculated one from the Alexandria database"}, "ground_state": {"method": "r²SCAN+U", "program": "dft", "energy_above_hull_meV_per_atom": 60, "magnetic_order": "antiferromagnetic"}, "notes_on_the_results": {"notes": ["In 10²¹ V/m², Vzz comes out as +77.2 (asymmetry 0.66) at Np. That isn't given as a value, since the f shell may be partly filled, and this calculation can't be relied on for which of its orbitals are filled.", "Where the asymmetry is near 1, Vzz's sign and axis say little.", "The remaining notes are on the crystal's structure and ground state.", "The electrons with a U may settle in several states, and this is the lowest that a search found in this cell."]}, "run_times": {"this_property": ["r²SCAN+U single point with electric field gradients (24 atoms, 128 k-points, spin-polarised): 35 s on 16 vCPUs (Intel Xeon)."]}}